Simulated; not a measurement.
{"formula": "Zn2GaPN4", "space_group": "I-4", "property": "surface energy and band edges", "of": {"face": "(1 0 1)", "terminations": ["N, with Ga at 0.27 Å beneath it as cut", "Zn, with N at 0.65 Å and Zn at 0.99 Å beneath it as cut"]}, "method": {"name": "r²SCAN on a slab", "program": "dft"}, "notes": ["The cut breaks 14.0 Zn–N (2.02 to 2.05 Å) and 4.7 Ga–N (1.93 Å) bonds per nm², for the two new faces together.", "The slab's two sides differ, so its energy and stress are their means, and any pair of numbers is in the order of the terminations.", "The slab is bare and stoichiometric. A learned potential (PET-OMat) chose its cut.", "The remaining notes are on the crystal's structure and ground state.", "The gap in r²SCAN is typically 20 to 30% too narrow, by our tests."], "caution": "Some of these results are doubtful; see the notes after them.", "values": {"mean_surface_energy_J_per_m2": null, "ionisation_energy_eV": null, "electron_affinity_eV": null}, "structure": {"cell": {"a": 4.471, "c": 8.479}, "sites": [["Zn", "2a", 0, 0, 0], ["Zn", "2c", 0, 0.5, 0.25], ["Ga", "2b", 0, 0, 0.5], ["P", "2d", 0, 0.5, 0.75], ["N", "8g", 0.2047, 0.2784, 0.6363]], "relaxed_in": "r²SCAN", "starting_structure": "a calculated one from the Alexandria database", "slab": {"atoms": 40, "thickness_A": 19.8, "surface_cell": {"a": 4.47, "b": 5.29, "gamma": 115.0}}}, "ground_state": {"method": "r²SCAN", "program": "dft", "energy_above_hull_meV_per_atom": 12, "magnetic_order": "none"}, "notes_on_the_results": {"notes": ["As cut, the slab has an electric field inside, from a polar cut or from charge that passes between its sides, and it wasn't relaxed. Another termination of this face needn't have one. Such a field tilts a slab's levels, and makes its energy depend on its thickness. So its figures are unreliable, and none is given as a value.", "The remaining notes are on the crystal's structure and ground state.", "The crystal lies 12 meV per atom above another structure of this formula, one from our own calculations in space group Pc."], "on_the_method": {"known_error": "None applies, since it gives no value."}}, "run_times": {"this_property": ["The learned potential PET-OMat, first guess at the structure, which DFT may not use (8 atoms): 13 s on 4 vCPUs (AMD EPYC).", "The learned potential PET-OMat, screening and relaxations of candidate slabs, 4 runs (at most 128 atoms): from 60 s (1 face) to 7.7 min (14 faces) on 16 vCPUs (AMD EPYC), summing to 11 min.", "r²SCAN single point, 25 runs: from 22 s (40 atoms, 25 k-points, cell with vacuum) to 5.2 min (80 atoms, 77 k-points, cell with vacuum) on 16 vCPUs, summing to 33 min.", "r²SCAN single point, 8 runs: from 7 s (8 atoms, 128 k-points) to 29 s (64 atoms, 4 k-points, cell with vacuum) on 4 vCPUs, summing to 2.4 min.", "r²SCAN relaxation in a fixed cell, 11 runs (cell with vacuum): from 12 s (24 atoms, 16 k-points, 5 steps) to 2.5 min (80 atoms, 35 k-points, 5 steps) on 16 vCPUs (AMD EPYC), summing to 9.7 min.", "HSE06 single point with band energies (8 atoms, 5×5×5 k-mesh, bands at 3 k-points): 10 s on 16 vCPUs (AMD EPYC).", "r²SCAN single point with band energies, 2 runs (8 atoms, bands at 1 k-point): 6 s (75 k-points) and 7 s (5×5×5 k-mesh) on 4 vCPUs (Intel Xeon).", "r²SCAN single point with band energies (96 atoms, 12 k-points, bands at 16 k-points, cell with vacuum): 80 s on 16 vCPUs (AMD EPYC).", "HSE06 single point, 4 runs (cell with vacuum): from 4.3 min (24 atoms, 25 k-points) to 39 min (48 atoms, 12 k-points) on 16 vCPUs (AMD EPYC), summing to 80 min.", "Together these used 36 vCPU-hours.", "These runs were for 6 cuts of its faces together."]}}